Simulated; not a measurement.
{"formula": "BaSrAuBi", "space_group": "F-43m", "property": "relaxed structure and formation energy", "method": {"name": "r²SCAN+rVV10", "program": "dft", "known_error": "On compounds with a large volume per atom in our tests, it missed measured formation enthalpies by 0.06 eV per atom and volumes by 1.7% on average. Its competing phases and elements may have used one too. Put on one zero, their energies agreed within 0.13 meV per atom in nine of ten, but about one magnetic run in fifty ended in another state."}, "notes": ["A learned potential took the relaxation's first steps, and DFT finished it. No distortion of lower symmetry was looked for, except any that an order of spins or orbitals brings, so the crystal may be unstable against one.", "The values with spin–orbit coupling rest on a further run, with no atom moved. All the others leave it out. In our tests on four compounds of Pb, formation energies lay 0.12 eV per atom below measured enthalpies on average without the coupling, and 0.03 below with it.", "The hull is built from a list of measured and predicted phases of these elements, in the same method. Most of those were relaxed by a learned potential and then loosely by DFT, which in a few left the potential's cell as it was.", "In our tests the cohesive energies of 22 transition metals missed by 0.4 eV per atom on average, and a compound carries its elements' errors in proportion.", "Without spin–orbit coupling, which lowers free atoms of Tl, Pb, Bi and Po, the cohesive energy is too high.", "Our list of phases has no other structure of this formula, so none was compared.", "Without spin–orbit coupling, the gap in r²SCAN+rVV10 of a compound of Pb, Bi or Po can be far wider than the real one, as it is in PbTe and Bi₂Te₃.", "With spin–orbit coupling a gap in r²SCAN+rVV10 is usually too narrow, so it needn't be nearer the real one than the gap without."], "caution": "Some of these results are doubtful; see the notes after them.", "values": {"formation_energy_eV_per_atom": -0.987, "energy_above_hull_meV_per_atom": 44, "cohesive_energy_eV_per_atom": 3.62, "band_gap_eV": 0.67, "gap_is_direct": false, "least_direct_gap_eV": 1.06, "density_g_per_cm3": 7.87, "volume_Å3_per_atom": 33.28, "magnetic_order": "none", "formation_energy_with_spin_orbit_eV_per_atom": -0.964, "band_gap_with_spin_orbit_eV": 0.5, "least_direct_gap_with_spin_orbit_eV": 0.72, "dimensions_of_bonding": 3, "is_polar": false, "nearest_neighbours_Å": {"Ba–Au": 3.51, "Ba–Bi": 3.51, "Sr–Au": 3.51}, "neighbours": {"Ba": "4 Au at 3.51 Å, 4 Bi at 3.51 Å and 6 Sr at 4.05 Å", "Sr": "4 Au at 3.51 Å, 4 Bi at 3.51 Å and 6 Ba at 4.05 Å", "Au": "4 Sr at 3.51 Å and 4 Ba at 3.51 Å", "Bi": "4 Ba at 3.51 Å and 4 Sr at 3.51 Å"}, "lowest_mixture_of_other_formulas": [{"formula": "Ba5AuBi3", "space_group": "P6_3/mcm", "share_of_atoms": 0.45, "formation_energy_eV_per_atom": -1.143, "structure_is_from": "our own calculations"}, {"formula": "Sr5AuBi3", "space_group": "P6_3/mcm", "share_of_atoms": 0.3, "formation_energy_eV_per_atom": -1.093, "structure_is_from": "our own calculations"}, {"formula": "SrAu2", "space_group": "Imma", "share_of_atoms": 0.25, "formation_energy_eV_per_atom": -0.754, "structure_is_from": "the Materials Project"}], "energy_above_that_mixture_meV_per_atom": 44}, "structure": {"cell": {"a": 8.105}, "sites": [["Ba", "4a", 0, 0, 0], ["Sr", "4b", 0.5, 0.5, 0.5], ["Au", "4c", 0.25, 0.25, 0.25], ["Bi", "4d", 0.75, 0.75, 0.75]], "relaxed_in": "r²SCAN+rVV10", "before_relaxation": {"source": "a calculated one from the Alexandria database", "space_group": "F-43m", "cell": {"a": 8.225}, "sites": [["Ba", "4a", 0, 0, 0], ["Sr", "4b", 0.5, 0.5, 0.5], ["Au", "4c", 0.25, 0.25, 0.25], ["Bi", "4d", 0.75, 0.75, 0.75]]}}, "notes_on_the_results": {"notes": ["With a gap as narrow as this crystal's, r²SCAN+rVV10 can put the wrong valley lowest, as it does in Ge.", "The formation energy is relative to bcc Ba, fcc Sr (ferromagnetic in r²SCAN+rVV10, unlike the real metal; the moments lower it by about 8 meV per atom), fcc Au and rhombohedral Bi.", "No moments survive from a start with parallel spins.", "The band gap is indirect, from L to a point near k = (0.42, 0, 0). The least direct gap lies at a point near k = (0.43, 0.02, 0.02). Here k is in the reciprocal axes of the conventional cell.", "Spin–orbit coupling changes the gap little, and narrows the direct gaps little on average, so the bands are taken not to be inverted by it."]}, "run_times": {"relaxation_and_ground_state": ["The learned potential PET-MAD, first guess at the structure, which DFT may not use (4 atoms): 7 s on 4 vCPUs (AMD EPYC).", "r²SCAN+rVV10 single point, 4 runs (4 atoms): from 5 s (5×5×5 k-mesh) to 7 s (7×7×7 k-mesh) on 4 vCPUs (AMD EPYC), summing to 26 s.", "r²SCAN+rVV10 relaxation (4 atoms, 5×5×5 k-mesh, 4 steps): 8 s on 4 vCPUs (AMD EPYC).", "r²SCAN+rVV10 single point with band energies, 5 runs (4 atoms, 6×6×6 k-mesh): from 7 s (bands at 20 k-points) to 15 s (bands at 47 k-points) on 4 vCPUs (AMD EPYC), summing to 58 s.", "r²SCAN+rVV10+SOC single point with band energies (4 atoms, 5×5×5 k-mesh, bands at 11 k-points): 13 s on 4 vCPUs (AMD EPYC).", "r²SCAN+rVV10+SOC single point with band energies (4 atoms, 5×5×5 k-mesh, with a search for the band edges over many further k-points): 9 s on 16 vCPUs (AMD EPYC).", "Together these used 9.9 vCPU-minutes."]}}